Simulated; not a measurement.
{"formula": "V5Cr4Ru", "space_group": "P4/mmm", "property": "magnetic moments under pressure", "method": {"name": "r²SCAN, from cells of slightly less and more volume with the shape and atoms relaxed, at 0 K", "program": "dft", "known_error": "In our tests of r²SCAN on three strongly magnetic metals, the net moment's fall with pressure was within 12% of the measured one in two of them, but three times too small in YFe₂, and in 29 crystals whose d ln m/d ln V was 1 or more, another meta-GGA found no magnetic order in half, and typically differed by a factor of two in the rest."}, "notes": ["r²SCAN can give V, Cr or Mn moments that are too large, or that the real metal lacks, and may then make it far too soft. In one test, on ten metals in which a third or more of the atoms were of those elements and had at least 1 μB, three bulk moduli were 24 to 43% below the measured ones, and the rest within 18%.", "The remaining notes are on the crystal's structure and ground state.", "r²SCAN puts the magnetic metals Cr, Fe and Co too low in energy beside many of their compounds, so one that has been made can seem unstable, most of all where that element is among its competing phases.", "r²SCAN can give a metal moments that are too large, or that the real one lacks, and can choose the wrong order."], "caution": "The crystal's structure or ground state is in some doubt; see the notes after the results.", "values": {"log_moment_slope_with_log_volume": 5.27, "hydrostatic_bulk_modulus_GPa": 152}, "structure": {"cell": {"a": 2.946, "c": 14.745}, "sites": [["V", "1a", 0, 0, 0], ["V", "2g", 0, 0, 0.199], ["V", "2g", 0, 0, 0.3958], ["Cr", "2h", 0.5, 0.5, 0.0999], ["Cr", "2h", 0.5, 0.5, 0.2992], ["Ru", "1d", 0.5, 0.5, 0.5]], "relaxed_in": "r²SCAN", "starting_structure": "a calculated one from the Open Quantum Materials Database"}, "ground_state": {"method": "r²SCAN", "program": "dft", "energy_above_hull_meV_per_atom": 53, "magnetic_order": "ferrimagnetic", "kind_of_order_is_decided_in_this_method": false}, "notes_on_the_results": {"notes": ["With 2% less and more volume (steps of 0.02 in ln V), and the shape and atoms relaxed, in the same magnetic order, the pressure changes by +3.23 and −2.86 GPa, which is a bulk modulus of 152 GPa. Each 1% of volume changes a by 0.34% and c by 0.32%.", "The integral of the spin density's size, which is 1.21 μB per atom, changes by −10.64% when squeezed and by +10.46% when stretched, so d ln m/d ln V is 5.27. The net moment changes by −0.057 and +0.033 μB per formula unit.", "The remaining notes are on the crystal's structure and ground state.", "The magnetic order is undecided, since the lowest states are too close to rank with confidence."]}, "run_times": {"this_property": ["r²SCAN relaxation in a fixed cell, 5 runs (10 atoms, 676 k-points, spin-polarised): from 17 s (1 step) to 32 s (4 steps) on 16 vCPUs (AMD EPYC), summing to 2.1 min."]}}